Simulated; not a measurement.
{"formula": "HfTiMoAl", "space_group": "P4mm", "property": "optical response and colour of a metal", "method": {"name": "r²SCAN", "program": "dft", "known_error": "In our tests on 21 metals, its reflectance near 633 nm missed the measured one by 4 percentage points in the median, but by 19 to 28 in copper, TiN and AuAl₂, and in an earlier test by 38 in VN."}, "notes": ["The spectrum is that of independent particles, without local fields or spin–orbit coupling. The free electrons' damping isn't calculated, but taken as 0.1 eV. The transitions between bands are smeared by 0.1 eV, and their lifetimes, which would smooth peaks and dips, are left out.", "A reflectance is a flat surface's at normal incidence, and the colour is that of its mirror reflection in daylight. They and ε are means over polarisations. The film is free-standing and has that mean ε, and the sunlight is AM1.5G. The sphere is far smaller than the wavelength, and a value for a range is a mean over photon energy.", "The lowest plasmon is taken as the first energy at which ε₁ rises through zero with an ε₂ under 2, or under 5 if that zero is sharp. The strongest peak of energy loss can lie far higher. Over 8 eV ε₁ often grazes zero, so the plasmon can be many eV wide, and another zero could have counted. Its energy hasn't been tested against measurement."], "values": {"unscreened_plasma_energy_of_free_electrons_eV": 4.17, "least_unscreened_plasma_energy_over_polarisations_eV": 3.44, "polarisation_of_plasmon_and_onset": "across c", "lowest_plasmon_eV": 19.14, "interband_onset_eV": null, "reflectance_percent": {"450 nm": 54, "550 nm": 55, "633 nm": 53, "650 nm": 52}, "permittivity_at_633_nm": {"ε1": 12, "ε2": 24}, "interband_ε2": {"0.5 eV": 38, "0.75 eV": 31, "1 eV": 23, "1.25 eV": 24, "1.5 eV": 24, "2 eV": 25, "3 eV": 23, "5 eV": 9.2}, "colour_CIELAB": {"L*": 79, "a*": -2, "b*": 0, "C*": 2}, "sunlight_absorbed_by_an_opaque_piece_percent": 45, "daylight_through_a_10_nm_film_percent": 16, "width_of_hyperbolic_range_eV": 0.0, "absorption_of_a_small_sphere_in_water_um2_per_um3": {"400 to 700 nm": 9.4, "700 to 1350 nm": 4.5}, "mean_interband_ε2_from_800_to_2500_nm": 27}, "structure": {"cell": {"a": 3.32, "c": 6.298}, "sites": [["Hf", "1a", 0, 0, 0], ["Ti", "1a", 0, 0, 0.4718], ["Mo", "1b", 0.5, 0.5, 0.251], ["Al", "1b", 0.5, 0.5, 0.7172]], "relaxed_in": "r²SCAN", "starting_structure": "a calculated one from the Alexandria database"}, "ground_state": {"method": "r²SCAN", "program": "dft", "energy_above_hull_meV_per_atom": 14, "magnetic_order": "none"}, "notes_on_the_results": {"notes": ["The free electrons' plasma energy is 4.17 eV (4.5 across c and 3.4 along c). The plasmon is given for light polarised across c, where the crystal conducts best. That polarisation's ε₁ first rises through zero at 0.97 eV, but with an ε₂ of 27 that is too damped to count as a plasmon. The lowest zero that is sharp, or has little loss, is the plasmon at 19.14 eV.", "Up to 8 eV, the mean ε₂ of the transitions between bands has a local peak of 27 at 2.3 eV. For light polarised across c, the ε₂ of the transitions between bands is already over 1 at 0.3 eV, the lowest energy that is looked at, so no onset is given. A clear window, in which it stays under 1 just above the plasmon, is looked for only where the plasmon lies under 5 eV.", "At 633 nm, depending on the polarisation, it reflects 52% across c and 55% along c, a contrast of 3 points.", "The absorption of a small sphere of it in water has no strong, clear peak between 0.5 and 5 eV, but rises to 56 μm² per μm³ by 5 eV. The sphere's plasmon needs ε₁ near −3.5 and a small ε₂.", "From 2.92 eV to 3.32 eV, ε₁ is negative for one polarisation and positive for another, and that is the widest of several such stretches. But to count as hyperbolic it has to be larger in size than ε₂ in both, and no such range is 0.05 eV wide. Within that stretch it comes nearest at 3.04 eV, where ε is −2.2 + 22i across c and 2.3 + 22i along c."]}, "run_times": {"this_property": ["r²SCAN single point with independent-particle optics (4 atoms, 810 k-points, 405-point k-mesh for the optics, 65 bands, k·p interpolation between the k-points): 40 s on 4 vCPUs (AMD EPYC)."]}}